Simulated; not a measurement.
{"formula": "K2AgCdBr6", "space_group": "P2_1/c", "property": "electric field gradients and quadrupole couplings", "method": {"name": "r²SCAN+rVV10", "program": "dft", "known_error": "In our tests on 74 crystals, none a known magnet or with a U, 83 quadrupole couplings lay typically 10% from the measured ones, but small ones can be far off, and in four salts with nearly degenerate d orbitals Fe's Mössbauer splittings were mostly 1.6 to 3 times too large."}, "notes": ["The gradients are for atoms at rest. Vzz is the tensor's principal value of largest size. A coupling is the size of eQVzz/h, for the isotope's tabulated quadrupole moment Q (Stone, IAEA, INDC(NDS)-0833, 2021). A site's number counts its element's sites in the structure's order.", "The gradients are those of the magnetic state, whose order, uneven filling of the orbitals or slight distortion can give a site a gradient or an asymmetry that the structure's symmetry forbids. Where it makes a site's atoms differ, the largest is given. An NQR line leaves out the hyperfine field of that order, which would split it.", "The remaining notes are on the crystal's structure and ground state.", "r²SCAN+rVV10 can choose the wrong magnetic order, or give one to a crystal that really has none."], "caution": "The crystal's structure or ground state is in some doubt; see the notes after the results.", "structure": {"cell": {"a": 7.585, "b": 7.634, "c": 12.678, "beta": 125.15}, "sites": [["K", "4e", 0.2784, 0.074, 0.7544], ["Ag", "2a", 0, 0, 0], ["Cd", "2d", 0.5, 0, 0.5], ["Br", "4e", 0.1385, 0.0208, 0.2418], ["Br", "4e", 0.2345, 0.7097, 0.0481], ["Br", "4e", 0.3637, 0.2158, 0.0486]], "relaxed_in": "r²SCAN+rVV10", "starting_structure": "a calculated one from the Alexandria database"}, "values": {"sites": {"K": {"Vzz_1e21_V_per_m2": -0.71, "asymmetry": 0.35, "isotope": "39K", "quadrupole_coupling_size_MHz": 1.04, "highest_NQR_line_MHz": 0.529}, "Ag": {"Vzz_1e21_V_per_m2": -6.19, "asymmetry": 0.08}, "Cd": {"Vzz_1e21_V_per_m2": -10.4, "asymmetry": 0.33}, "Br1": {"Vzz_1e21_V_per_m2": 35.6, "asymmetry": 0.28, "Vzz_axis": "towards a neighbouring Ag", "isotope": "79Br", "quadrupole_coupling_size_MHz": 266, "highest_NQR_line_MHz": 135}, "Br2": {"Vzz_1e21_V_per_m2": 33.5, "asymmetry": 0.06, "Vzz_axis": "towards a neighbouring Ag", "isotope": "79Br", "quadrupole_coupling_size_MHz": 250, "highest_NQR_line_MHz": 125}, "Br3": {"Vzz_1e21_V_per_m2": 26.8, "asymmetry": 0.09, "Vzz_axis": "towards a neighbouring Cd", "isotope": "79Br", "quadrupole_coupling_size_MHz": 200, "highest_NQR_line_MHz": 100}}}, "ground_state": {"method": "r²SCAN+rVV10", "program": "dft", "energy_above_hull_meV_per_atom": 47, "magnetic_order": "antiferromagnetic"}, "notes_on_the_results": {"notes": ["By Löwdin's projections, Br1's p orbital along the axis of Vzz holds 1.68 electrons, and the two across it 1.94 each on average; Br2's p orbital along the axis of Vzz holds 1.70 electrons, and the two across it 1.94 each on average; Br3's p orbital along the axis of Vzz holds 1.76 electrons, and the two across it 1.94 each on average. These counts move charge from anions to cations, so they compare only between sites with like neighbours, and to about 0.03 electron. In our tests such counts followed large changes of a gradient, but not always those of about 10%.", "The remaining notes are on the crystal's structure and ground state.", "Started from a learned potential's guess instead, DFT relaxes the crystal into another form, with space group P2_1/c and 29.87 Å³ per atom, which is 7 meV per atom lower, and which the energy above the hull doesn't count.", "In r²SCAN+rVV10, a gap as narrow as this crystal's is often half the real one, or less."]}, "run_times": {"this_property": ["r²SCAN+rVV10 single point with electric field gradients (40 atoms, 80 k-points, spin-polarised): 4.7 min on 16 vCPUs (Intel Xeon).", "r²SCAN+rVV10 single point (40 atoms, 80 k-points, spin-polarised): 7.9 min on 16 vCPUs (Intel Xeon).", "Together these used 3.3 vCPU-hours."]}}